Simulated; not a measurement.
{"formula": "C13H12Cl2O5", "space_group": "P2_1", "property": "orbital make-up of the electronic states", "method": {"name": "r²SCAN+rVV10, with Löwdin's projections of the states", "program": "our DFT code", "known_error": "In our tests on 61 crystals, our DFT code and VASP agreed within 0.05 eV on a centre and 1 point on a share nine times in ten, but another choice of orbitals often changes a share by 10 to 60% of itself, and typically moves a centre by 0.1 eV, or by 0.3 for an early metal's d and 0.7 for a metal's p."}, "notes": ["Our DFT code projects the states on free atoms' orbitals, made orthogonal by Löwdin's method, and our own script averages over energy, so counts and shares are approximate.", "A shell's centre is the mean energy of the middle 80% of its filled states, over all its element's atoms, and its marks are the means around their 10% and 90% points. Its count includes its share of the bonds, so a formally empty shell has one too.", "What a shell has below the lowest energy that is counted, as in the 2s bands of N, O and F, is left out, so its count can be short.", "Energies are from the valence-band top, and states are counted down to −12 eV. A shell may have gaps between its marks, so its centre is a mean and needn't be a level. Weight in a distant band can pull a mark far out, and the centre too.", "The shares of the highest filled and the lowest empty state are means over any states that are degenerate with them. Those within 0.3 eV can differ, since a flatter band nearby can outweigh that state.", "The rest of the states lies in shells that aren't named, such as most elements' outer s, or in no orbital, as between the atoms.", "The remaining notes are on the crystal's structure and ground state.", "In a crystal of molecules, the gap in r²SCAN+rVV10 was typically 35 to 45% narrower than by G₀W₀ in our tests."], "structure": {"cell": {"a": 9.368, "b": 6.53, "c": 10.441, "beta": 100.68}, "sites": [["C", "2a", 0.0169, 0, 0.3338], ["C", "2a", 0.1069, 0.4897, 0.7843], ["C", "2a", 0.1654, 0.9927, 0.2949], ["C", "2a", 0.2913, 0.986, 0.5338], ["C", "2a", 0.2911, 0.9903, 0.405], ["C", "2a", 0.304, 0.4864, 0.2055], ["C", "2a", 0.3089, 0.494, 0.3383], ["C", "2a", 0.4254, 0.9854, 0.6255], ["C", "2a", 0.4307, 0.9785, 0.7597], ["C", "2a", 0.4547, 0.9705, 0.0309], ["C", "2a", 0.4344, 0.4786, 0.1571], ["C", "2a", 0.4447, 0.4919, 0.4251], ["C", "2a", 0.4493, 0.4941, 0.5623], ["H", "2a", 0.0029, 0.8663, 0.3937], ["H", "2a", 0.0462, 0.2906, 0.3759], ["H", "2a", 0.1719, 0.8567, 0.2347], ["H", "2a", 0.1781, 0.1244, 0.2328], ["H", "2a", 0.2113, 0.507, 0.7549], ["H", "2a", 0.1892, 0.9834, 0.568], ["H", "2a", 0.2126, 0.5136, 0.4813], ["H", "2a", 0.2009, 0.4881, 0.1383], ["H", "2a", 0.3304, 0.9734, 0.7968], ["H", "2a", 0.389, 0.8353, 1], ["H", "2a", 0.3903, 0.1085, 0.0045], ["H", "2a", 0.4944, 0.9663, 0.1356], ["O", "2a", -0.0043, 0.1758, 0.407], ["O", "2a", 0.1839, 0.5052, 0.3846], ["O", "2a", 0.3422, 0.4965, 0.6154], ["O", "2a", 0.4183, 0.9931, 0.3573], ["O", "2a", 0.4175, 0.4727, 0.0267], ["Cl", "2a", 0.0932, 0.6952, 0.8955], ["Cl", "2a", 0.1074, 0.2466, 0.8624]], "relaxed_in": "r²SCAN+rVV10", "starting_structure": "a measured one from the Crystallography Open Database"}, "values": {"filled_shells": {"C 2p": {"electrons_per_atom": 2.6, "centre_eV": -5.4, "lower_mark_eV": -9.3, "upper_mark_eV": -1.3}, "H 1s": {"electrons_per_atom": 0.6, "centre_eV": -5.83, "lower_mark_eV": -9.8, "upper_mark_eV": -2.8}, "O 2p": {"electrons_per_atom": 4.4, "centre_eV": -4.62, "lower_mark_eV": -8.8, "upper_mark_eV": -1.3}, "Cl 3p": {"electrons_per_atom": 5.1, "centre_eV": -3.04, "lower_mark_eV": -6.4, "upper_mark_eV": -1.7}}, "shares_within_0.3_eV_of_the_valence_band_top_percent": {"C 2p": 78, "O 2p": 18, "H 1s": 2, "Cl 3p": 1, "the rest": 1}, "shares_within_0.3_eV_of_the_conduction_band_bottom_percent": {"C 2p": 74, "O 2p": 19, "H 1s": 3, "the rest": 4}, "shares_of_the_highest_filled_state_percent": {"C 2p": 78, "O 2p": 19, "H 1s": 2, "Cl 3p": 1, "the rest": 1}, "shares_of_the_lowest_empty_state_percent": {"C 2p": 76, "O 2p": 16, "H 1s": 4, "the rest": 4}}, "ground_state": {"method": "r²SCAN+rVV10", "program": "our DFT code", "energy_above_hull_meV_per_atom": 246, "magnetic_order": "none"}, "notes_on_the_results": {"notes": ["The remaining notes are on the crystal's structure and ground state.", "Its volume ends 6% smaller than in the measured structure from which it began. The calculation leaves out thermal and zero-point expansion."]}, "run_times": {"this_property": ["Our DFT code, r²SCAN+rVV10 single point with density of states (64 atoms, 36 k-points, 324-point k-mesh for the density of states): 7.0 min on 16 vCPUs (Intel Xeon)."]}}